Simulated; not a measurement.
{"material": "amorphous Ta₇₃Ti₁₉Zr₈ oxide", "family": "amorphous high-κ oxides", "design": {"base": "Ta", "second": "Ti", "second_percent": 19, "third": "Zr", "third_percent": 8, "fourth": null, "fourth_percent": 0, "nitrogen": 0}, "nominal_atomic_percent": {"O": 70.28, "Ta": 21.69, "Ti": 5.65, "Zr": 2.38}, "method": "One cell of this glass, which learned potentials quenched from the melt and DFT then relaxed. One cell's values scatter about the glass's. Springs kept the hot anions from pairing. So fast a quench leaves more disorder than a real glass has, and the composition may really crystallise or unmix. VASP then calculated the cells in r²SCAN+rVV10 at one k-point, without spin. A cell counts as relaxed if no force is over 0.15 eV/Å. A learned potential proposes how the ions follow a strain or a field, and directions in which it slides are pinned. That can leave one cell's modulus a fifth too high. The moduli are Voigt's averages, an upper bound. Neighbours are counted within 1.32 times the cation's usual distance to its three nearest anions, and their means are over the cations. The mean bond length averages each kind of bond's median. The formation energy is from the elements' crystals and molecules, whose runs had their own cutoff and k-meshes, with no correction. The electrons' responses are plain r²SCAN's. The spectrum is of independent electrons on a finer mesh, with the empty bands raised by HSE06's shift. Tauc's line is fitted where α is 30,000 to 200,000 per cm, and no gap is given where it ends well below the cells' lowest transitions. The index is at 633 nm, from ε∞ in a finite field, with that spectrum's dispersion.", "check_against_measurements": {"summary": "Against measurements on dense films and bulk glasses of oxides and oxynitrides, this method's mean error, and its root-mean-square error in a change, were: density 1% low and 5% (45 cases); Young's modulus 18% low and 21% (29 cases); index 1% high and 3% (34 cases); dielectric constant κ 3% low and 37% (76 cases); Tauc gap 13% low and 23% (31 cases, and 1 with no value). Over amorphous materials of all sorts, they were 1% high and 2% for 50 bond lengths, and 1% high and 13% for 53 coordination numbers. No formation energy or thermal conductivity was compared.", "properties": {"density": {"bar": "met", "least_change_taken_as_resolved": "12%"}, "Young's modulus": {"bar": "missed, with an error in a change of 21% (23% among films), against a bar of 11% and 64% for predicting no change", "least_change_taken_as_resolved": "26%"}, "refractive index": {"bar": "missed, with an error in a change of 4.1% among films, against a bar of 3.5% and 19% for predicting no change", "least_change_taken_as_resolved": "7%"}, "dielectric constant κ": {"bar": "missed, with an error in a change of 37% (45% among films), against a bar of 15% and 90% for predicting no change", "least_change_taken_as_resolved": "57%"}, "Tauc gap": {"bar": "missed, with an error in a change of 23%, against a bar of 9% and 39% for predicting no change", "least_change_taken_as_resolved": "26%"}, "mean bond length": {"bar": "missed, with an error in a change of 2.7% among films, against a bar of 2% and 22% for predicting no change", "least_change_taken_as_resolved": "4%"}, "mean coordination number": {"bar": "missed, with an error in a change of 13% (15% among films), against a bar of 10% and 69% for predicting no change", "least_change_taken_as_resolved": "17%"}}}, "atoms_in_the_cell": {"O": 71, "Ta": 22, "Ti": 5, "Zr": 3}, "density_g_per_cm3": 6.995, "youngs_modulus_gpa": 90.635, "mean_coordination": 5.6, "mean_bond_length_angstrom": 1.961, "formation_energy_ev_per_atom": -3.121, "bulk_modulus_gpa": 78.878, "shear_modulus_gpa": 34.633, "failures": [], "structure_from_the_learned_potential": {"cubic_cell_side_angstrom": 11.212, "positions_angstrom": {"O": [[8.402, 11.105, 4.325], [9.573, 5.555, 10.163], [2.713, 3.428, 2.895], [2.025, 9.282, 8.893], [2.394, 4.086, 0.177], [6.917, 8.568, 4.319], [3.589, 1.837, 7.645], [1.737, 7.787, 6.114], [4.218, 10.547, 7.438], [11.201, 7.474, 4.032], [8.292, 8.433, 0.531], [3.364, 0.254, 3.909], [4.571, 0.192, 1.309], [1.711, 10.327, 2.325], [2.884, 9.193, 0.183], [5.536, 8.421, 0.821], [9.287, 1.783, 9.278], [8.784, 4.013, 5.557], [4.762, 6.586, 3.901], [8.132, 10.977, 7.255], [11.111, 9.645, 7.171], [1.942, 3.579, 6.735], [9.102, 5.114, 1.766], [5.729, 3.364, 6.856], [11.024, 4.363, 8.552], [1.148, 0.899, 8.4], [4.926, 2.795, 0.173], [1.879, 1.388, 1.227], [8.622, 3.964, 7.913], [5.122, 2.1, 3.276], [7.013, 6.5, 6.168], [3.962, 4.317, 8.991], [1.344, 6.725, 9.634], [6.465, 4.696, 4.651], [6.911, 7.741, 9.384], [10.979, 10.563, 10.235], [0.639, 9.714, 4.476], [1.385, 2.008, 4.816], [6.286, 1.255, 8.904], [2.114, 0.031, 5.998], [10.966, 0.815, 3.261], [4.338, 5.025, 1.764], [3.762, 3.81, 5.214], [11.196, 4.532, 5.238], [2.6, 7.687, 2.682], [4.322, 7.745, 8.867], [9.004, 2.631, 3.186], [9.188, 8.817, 5.647], [7.406, 0.948, 1.711], [2.242, 5.756, 4.481], [10.183, 8.173, 9.725], [10.975, 3.175, 0.11], [3.926, 8.924, 4.958], [3.235, 0.48, 10.231], [0.383, 3.976, 2.858], [4.312, 6.467, 6.663], [6.593, 3.621, 2.032], [8.086, 3.576, 10.934], [6.463, 5.472, 8.219], [10.848, 2.103, 6.728], [5.996, 5.371, 10.941], [6.643, 6.368, 2.205], [3.562, 6.508, 11.163], [5.908, 10.994, 5.311], [8.727, 6.253, 4.048], [10.541, 6.793, 7.19], [8.146, 10.408, 10.188], [9.596, 10.76, 1.455], [6.469, 8.829, 6.951], [5.477, 10.186, 9.883], [11.141, 8.441, 1.205]], "Ta": [[6.97, 6.71, 4.132], [10.752, 6.559, 9.099], [9.86, 9.474, 0.133], [7.144, 4.548, 6.643], [5.884, 7.215, 7.786], [2.837, 7.934, 9.967], [7.578, 9.874, 5.705], [11.003, 8.23, 5.905], [1.414, 0.205, 4.018], [1.817, 3.904, 4.548], [3.288, 7.108, 5.269], [7.423, 4.897, 1.0], [5.719, 1.713, 1.602], [4.267, 4.548, 10.856], [6.755, 8.962, 10.729], [9.075, 0.791, 2.878], [9.684, 3.54, 9.968], [0.953, 8.541, 2.786], [1.335, 3.148, 1.33], [10.322, 3.823, 6.82], [4.101, 10.668, 5.48], [4.605, 0.346, 8.937]], "Ti": [[7.998, 0.538, 8.874], [2.919, 11.031, 0.73], [3.891, 3.564, 7.25], [1.598, 1.677, 6.861], [0.642, 10.395, 8.651]], "Zr": [[4.878, 4.104, 3.517], [9.69, 4.467, 3.609], [4.454, 7.028, 1.815]]}}, "structure_relaxed_by_dft": {"cubic_cell_side_angstrom": 11.015, "positions_angstrom": {"O": [[8.329, 10.796, 4.218], [8.971, 5.332, 10.12], [2.624, 3.111, 2.708], [2.285, 9.122, 8.481], [2.288, 3.916, 0.012], [6.751, 8.467, 4.114], [3.463, 2.13, 7.672], [1.62, 7.285, 6.11], [4.382, 10.73, 7.518], [0.01, 7.232, 3.947], [8.116, 8.43, 0.736], [3.313, 0.287, 4.111], [4.421, 0.242, 1.316], [1.711, 10.174, 2.473], [2.625, 8.973, 0.18], [5.316, 8.434, 0.738], [9.144, 1.524, 9.057], [8.733, 3.988, 5.509], [4.736, 6.439, 3.837], [7.901, 10.693, 7.156], [10.929, 9.245, 7.137], [1.816, 3.814, 6.641], [8.957, 5.064, 1.705], [5.561, 3.442, 6.69], [10.83, 4.297, 8.672], [1.073, 1.052, 8.436], [4.821, 2.574, 10.793], [1.616, 1.195, 0.972], [8.563, 3.855, 7.82], [5.209, 1.987, 3.13], [6.799, 6.378, 6.008], [3.857, 4.52, 8.79], [1.061, 6.704, 9.522], [6.513, 4.544, 4.445], [6.784, 7.863, 9.227], [0.144, 10.011, 9.966], [0.582, 9.43, 4.559], [1.445, 1.979, 4.926], [6.33, 1.701, 8.518], [1.991, 11.01, 6.227], [10.809, 0.855, 3.393], [4.2, 4.851, 1.691], [3.678, 3.679, 5.018], [0.012, 4.561, 5.02], [2.665, 7.603, 2.677], [4.215, 7.475, 8.727], [8.745, 2.562, 3.066], [8.945, 8.491, 5.646], [7.314, 0.706, 1.571], [2.274, 5.612, 4.148], [9.642, 7.917, 9.601], [10.624, 3.012, 0.137], [3.765, 8.705, 5.168], [3.206, 0.359, 10.026], [0.341, 3.857, 2.733], [4.183, 6.014, 6.569], [6.441, 3.574, 1.717], [7.788, 3.206, 10.718], [6.58, 5.427, 8.152], [10.692, 2.244, 6.701], [5.832, 5.41, 10.696], [6.536, 6.238, 2.064], [3.387, 6.38, 10.981], [5.825, 10.845, 5.174], [8.648, 6.211, 3.995], [10.186, 6.368, 7.106], [8.301, 10.221, 10.056], [9.746, 10.721, 1.348], [6.15, 8.672, 6.738], [5.895, 10.68, 9.84], [10.965, 8.189, 1.206]], "Ta": [[6.867, 6.614, 3.97], [10.278, 6.319, 9.055], [9.782, 9.326, 0.085], [7.072, 4.48, 6.519], [5.79, 7.102, 7.734], [2.647, 7.759, 9.768], [7.413, 9.671, 5.568], [10.753, 7.899, 5.809], [1.368, 0.146, 4.191], [1.748, 3.806, 4.309], [3.225, 6.857, 5.2], [7.431, 4.869, 0.673], [5.734, 1.665, 1.406], [4.157, 4.45, 10.634], [6.704, 9.033, 10.646], [8.963, 0.746, 2.785], [9.386, 3.257, 9.72], [0.975, 8.365, 2.759], [1.248, 2.981, 1.197], [10.298, 4.002, 6.752], [4.084, 10.475, 5.619], [4.604, 0.935, 8.889]], "Ti": [[7.673, 0.459, 8.754], [2.803, 10.797, 0.707], [3.758, 3.903, 7.013], [1.595, 1.82, 6.939], [0.893, 10.224, 8.316]], "Zr": [[4.9, 3.954, 3.385], [9.479, 4.393, 3.524], [4.424, 6.891, 1.723]]}}, "run_times": ["melt and quench on the learned potential PET-MAD-S 1.6 (with VASP's single points, to correct its pressure), 6 runs (101 atoms): 7,822 to 9,617 s each on 4 vCPUs (AMD EPYC).", "r²SCAN+rVV10 relaxation in VASP, 6 runs (101 atoms): 589 to 2,087 s each on 16 vCPUs (AMD EPYC, Intel Xeon).", "r²SCAN response to a field in VASP, 4 runs (101 atoms): 1,432 to 3,598 s each on 16 vCPUs (AMD EPYC, Intel Xeon).", "r²SCAN+rVV10 force constants in VASP, 4 runs (101 atoms): 653 to 1,995 s each on 16 vCPUs (AMD EPYC, Intel Xeon).", "r²SCAN+rVV10 elastic constants in VASP, 6 runs (101 atoms): 1,262 to 1,666 s each on 16 vCPUs (AMD EPYC, Intel Xeon).", "HSE06 levels in VASP, 4 runs (101 atoms): 252 to 424 s each on 16 vCPUs (AMD EPYC, Intel Xeon).", "r²SCAN optical spectrum in VASP, 4 runs (101 atoms): 786 to 1,135 s each on 16 vCPUs (AMD EPYC)."]}